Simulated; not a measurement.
{"formula": "YPt2Ag", "space_group": "P4/mmm", "property": "plasma frequency and Fermi velocity", "method": {"name": "r²SCAN", "program": "The DFT code and BoltzTraP2 26.3.1", "known_error": "In our tests on 28 metals, its plasma frequencies missed the measured ones by 13% in the median and were mostly too high, most of all in the magnets Fe and FeSn, at 1.7 and 2.6 times the measured."}, "notes": ["BoltzTraP2 interpolated the bands from 252 irreducible k-points. The sums over the Fermi surface are at 300 K, without spin–orbit coupling. The plasma frequency is Drude's, unscreened. All electrons are taken to have one mean free path λ, which isn't calculated. Correlations that make electrons heavier are left out."], "values": {"plasma_frequency_eV": 3.79, "rms_fermi_velocity_1e5_m_per_s": 8.08, "resistivity_times_mean_free_path_1e-16_ohm_m2": 29.9, "lowest_plasma_frequency_eV": 3.63, "highest_plasma_frequency_eV": 4.1, "resistivity_times_mean_free_path_along_best_axis_1e-16_ohm_m2": 24.5, "resistivity_times_mean_free_path_along_worst_axis_1e-16_ohm_m2": 33.7}, "structure": {"cell": {"a": 4.229, "c": 3.997}, "sites": [["Y", "1a", 0, 0, 0], ["Pt", "2e", 0, 0.5, 0.5], ["Ag", "1c", 0.5, 0.5, 0]], "relaxed_in": "r²SCAN", "starting_structure": "a calculated one from the Alexandria database"}, "ground_state": {"method": "r²SCAN", "program": "dft", "energy_above_hull_meV_per_atom": 62, "magnetic_order": "none"}, "notes_on_the_results": {"notes": ["The plasma frequency is 3.63 eV in the ab plane and 4.10 along c, with a root mean square of 3.79. On their own k-mesh, these sums have 0.15 states per eV and atom at the Fermi level.", "The resistivity times λ is 33.7 × 10⁻¹⁶ Ω m² in the ab plane and 24.5 along c, with a harmonic mean of 29.9."]}, "run_times": {"this_property": ["r²SCAN single point with band energies, 3 runs (4 atoms, 588 k-points): from 8 s (bands at 112 k-points) to 11 s (bands at 320 k-points) on 4 vCPUs (AMD EPYC), summing to 28 s.", "BoltzTraP2, band interpolation and Boltzmann transport, 2 runs (4 atoms, 3 bands): 6 s (112 irreducible k-points) and 7 s (252 irreducible k-points) on 4 vCPUs (Intel Xeon).", "Together these used 2.7 vCPU-minutes."]}}